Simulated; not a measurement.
{"formula": "Ho2RhSi3", "space_group": "P6_3/mmc", "property": "orbital make-up of the electronic states", "method": {"name": "r²SCAN, with Löwdin's projections of the states", "program": "our DFT code", "known_error": "In our tests on 61 crystals, our DFT code and VASP agreed within 0.05 eV on a centre and 1 point on a share nine times in ten, but another choice of orbitals often changes a share by 10 to 60% of itself, and typically moves a centre by 0.1 eV, or by 0.3 for an early metal's d and 0.7 for a metal's p."}, "notes": ["Our DFT code projects the states on free atoms' orbitals, made orthogonal by Löwdin's method, and our own script averages over energy, so counts and shares are approximate.", "A shell's centre is the mean energy of the middle 80% of its filled states, over all its element's atoms, and its marks are the means around their 10% and 90% points. Its count includes its share of the bonds, so a formally empty shell has one too.", "Energies are from the Fermi level, and states are counted down to −12 eV, or −17 for Ho 5d and Si 3p. A shell may have gaps between its marks, so its centre is a mean and needn't be a level. Weight in a distant band can pull a mark far out, and the centre too.", "Densities of states are of both spins, and are converged to about 5%, except beside narrow peaks and in dips. Those at the Fermi level are averaged over about 0.1 eV, so beside a steep edge they take in its tail.", "The rest of the states lies in shells that aren't named, such as most elements' outer s, or in no orbital, as between the atoms. Most metals' empty p shells aren't projected on, so their neighbours' counts and shares take in part of that weight.", "The d shell of Ho is wide enough to take in part of the neighbours' states, so its weight in the filled states and at the Fermi level can be too high.", "The remaining notes are on the crystal's structure and ground state.", "A measured crystal that otherwise matches it is reported with a distortion to a lower symmetry, which the calculated one lacks.", "Ho is calculated as trivalent, with its 4f electrons held in the core, so their moment and levels are left out. Its PAW file is pslibrary's, regenerated with an added f projector that was set by agreement with VASP."], "values": {"filled_shells": {"Ho 5d": {"electrons_per_atom": 2.2, "centre_eV": -2.8, "lower_mark_eV": -7.9, "upper_mark_eV": -0.5}, "Rh 4d": {"electrons_per_atom": 8.4, "centre_eV": -2.83, "lower_mark_eV": -4.6, "upper_mark_eV": -1.2}, "Si 3p": {"electrons_per_atom": 2.9, "centre_eV": -3.58, "lower_mark_eV": -7.4, "upper_mark_eV": -1.1}}, "states_at_the_fermi_level_per_eV_per_atom": 0.25, "mean_states_per_eV_per_atom_in_ranges_from_the_fermi_level": {"−1.5 to 0 eV": 0.5, "−0.3 to 0 eV": 0.29, "0 to 0.3 eV": 0.24, "0 to 1.5 eV": 0.31}, "shares_at_the_fermi_level_percent": {"Ho 5d": 43, "Si 3p": 29, "Rh 4d": 18, "the rest": 10}, "states_at_the_fermi_level_per_eV_per_atom_of_its_element": {"Ho 5d": 0.33, "Rh 4d": 0.27, "Si 3p": 0.15}}, "structure": {"cell": {"a": 8.115, "c": 7.847}, "sites": [["Ho", "2b", 0, 0, 0.25], ["Ho", "6h", 0.4921, 0.9842, 0.25], ["Rh", "4f", "1/3", "2/3", 0.5311], ["Si", "12k", 0.167, 0.334, 0.5003]], "relaxed_in": "r²SCAN", "starting_structure": "a calculated one from the Materials Project"}, "ground_state": {"method": "r²SCAN", "program": "our DFT code", "energy_above_hull_meV_per_atom": 0, "magnetic_order_without_4f_moments": "none"}, "notes_on_the_results": {"notes": ["Within 1.5 eV of the Fermi level the density of states, per eV and atom and averaged over about 0.1 eV, is highest (0.78) at −1.15 eV. Within 1.5 eV of the Fermi level it is lowest (0.23) at +0.30 eV."]}, "run_times": {"this_property": ["Our DFT code, r²SCAN single point with density of states (24 atoms, 5×5×5 k-mesh, 900-point k-mesh for the density of states): 36 s on 16 vCPUs (AMD EPYC)."]}}